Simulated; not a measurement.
{"formula": "Ca2Pt4SnGe3", "space_group": "P-4m2", "property": "orbital make-up of the electronic states", "method": {"name": "r²SCAN, with Löwdin's projections of the states", "program": "our DFT code", "known_error": "In our tests on 61 crystals, our DFT code and VASP agreed within 0.05 eV on a centre and 1 point on a share nine times in ten, but another choice of orbitals often changes a share by 10 to 60% of itself, and typically moves a centre by 0.1 eV, or by 0.3 for an early metal's d and 0.7 for a metal's p."}, "notes": ["Our DFT code projects the states on free atoms' orbitals, made orthogonal by Löwdin's method, and our own script averages over energy, so counts and shares are approximate.", "A shell's centre is the mean energy of the middle 80% of its filled states, over all its element's atoms, and its marks are the means around their 10% and 90% points. Its count includes its share of the bonds, so a formally empty shell has one too.", "Energies are from the Fermi level, and states are counted down to −12 eV, or −17 for Sn 5s, Sn 5p, Ge 4s and Ge 4p. A shell may have gaps between its marks, so its centre is a mean and needn't be a level. Weight in a distant band can pull a mark far out, and the centre too.", "Densities of states are of both spins, and are converged to about 5%, except beside narrow peaks and in dips. Those at the Fermi level are averaged over about 0.1 eV, so beside a steep edge they take in its tail.", "The rest of the states lies in shells that aren't named, such as most elements' outer s, or in no orbital, as between the atoms. Most metals' empty p shells aren't projected on, so their neighbours' counts and shares take in part of that weight.", "The empty d shell of Ca is projected on for the shares, and not for the counts.", "The d shell of Ca is wide enough to take in part of the neighbours' states, so its weight at the Fermi level can be too high.", "These states are calculated without spin–orbit coupling, which would split Pt 5d and Sn 5p."], "values": {"filled_shells": {"Pt 5d": {"electrons_per_atom": 9.1, "centre_eV": -3.84, "lower_mark_eV": -5.7, "upper_mark_eV": -2.0}, "Sn 5s": {"electrons_per_atom": 1.4, "centre_eV": -8.08, "lower_mark_eV": -11.2, "upper_mark_eV": -2.0}, "Sn 5p": {"electrons_per_atom": 2.8, "centre_eV": -3.92, "lower_mark_eV": -8.4, "upper_mark_eV": -0.6}, "Ge 4s": {"electrons_per_atom": 1.5, "centre_eV": -9.24, "lower_mark_eV": -11.1, "upper_mark_eV": -2.6}, "Ge 4p": {"electrons_per_atom": 3.0, "centre_eV": -3.93, "lower_mark_eV": -6.6, "upper_mark_eV": -0.6}}, "states_at_the_fermi_level_per_eV_per_atom": 0.42, "mean_states_per_eV_per_atom_in_ranges_from_the_fermi_level": {"−1.5 to 0 eV": 0.43, "−0.3 to 0 eV": 0.48, "0 to 0.3 eV": 0.4, "0 to 1.5 eV": 0.38}, "shares_at_the_fermi_level_percent": {"Pt 5d": 33, "Ge 4p": 30, "Ca 3d": 15, "Sn 5p": 8, "Ge 4s": 4, "Sn 5s": 2, "the rest": 10}, "states_at_the_fermi_level_per_eV_per_atom_of_its_element": {"Ca 3d": 0.31, "Pt 5d": 0.34, "Sn 5s": 0.075, "Sn 5p": 0.32, "Ge 4s": 0.05, "Ge 4p": 0.42}}, "structure": {"cell": {"a": 4.308, "c": 10.531}, "sites": [["Ca", "2g", 0, 0.5, 0.2413], ["Pt", "1a", 0, 0, 0], ["Pt", "1b", 0.5, 0.5, 0], ["Pt", "2g", 0, 0.5, 0.6432], ["Sn", "1c", 0.5, 0.5, 0.5], ["Ge", "1d", 0, 0, 0.5], ["Ge", "2g", 0, 0.5, 0.8743]], "relaxed_in": "r²SCAN", "starting_structure": "a calculated one from the Alexandria database"}, "ground_state": {"method": "r²SCAN", "program": "our DFT code", "energy_above_hull_meV_per_atom": 35, "magnetic_order": "none"}, "notes_on_the_results": {"notes": ["Within 1.5 eV of the Fermi level the density of states, per eV and atom and averaged over about 0.1 eV, is highest (0.54) at −0.65 eV. Within 1.5 eV of the Fermi level it is lowest (0.28) at +1.35 eV."]}, "run_times": {"this_property": ["Our DFT code, r²SCAN single point with density of states, 2 runs (10 atoms, 256 k-points, 1,575-point k-mesh for the density of states): 27 to 30 s each on 16 vCPUs (AMD EPYC).", "Of these, the runs added for the analysis of the shells (methods run: r²SCAN) used 8.0 vCPU-minutes.", "Of these, the runs added for the analysis of the Fermi level (methods run: r²SCAN) used 7.2 vCPU-minutes.", "A calculation may also rest on runs that weren't added for it."]}}